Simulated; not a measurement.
{"formula": "Pd3GaSb", "space_group": "P2_1/m", "property": "orbital make-up of the electronic states", "method": {"name": "r²SCAN, with Löwdin's projections of the states", "program": "our DFT code", "known_error": "In our tests on 61 crystals, our DFT code and VASP agreed within 0.05 eV on a centre and 1 point on a share nine times in ten, but another choice of orbitals often changes a share by 10 to 60% of itself, and typically moves a centre by 0.1 eV, or by 0.3 for an early metal's d and 0.7 for a metal's p."}, "notes": ["Our DFT code projects the states on free atoms' orbitals, made orthogonal by Löwdin's method, and our own script averages over energy, so counts and shares are approximate.", "A shell's centre is the mean energy of the middle 80% of its filled states, over all its element's atoms, and its marks are the means around their 10% and 90% points. Its count includes its share of the bonds, so a formally empty shell has one too.", "Energies are from the Fermi level, and states are counted down to −12 eV, or −17 for Ga 4s, Ga 4p, Sb 5s and Sb 5p. A shell may have gaps between its marks, so its centre is a mean and needn't be a level. Weight in a distant band can pull a mark far out, and the centre too.", "Densities of states are of both spins, and are converged to about 5%, except beside narrow peaks and in dips. Those at the Fermi level are averaged over about 0.1 eV, so beside a steep edge they take in its tail.", "The rest of the states lies in shells that aren't named, such as most elements' outer s, or in no orbital, as between the atoms. Most metals' empty p shells aren't projected on, so their neighbours' counts and shares take in part of that weight.", "These states are calculated without spin–orbit coupling, which would split Sb 5p."], "structure": {"cell": {"a": 6.489, "b": 3.73, "c": 7.688, "beta": 109.88}, "sites": [["Pd", "2e", 0.0354, 0.25, 0.1349], ["Pd", "2e", 0.3065, 0.25, 0.5035], ["Pd", "2e", 0.318, 0.25, 0.89], ["Ga", "2e", 0.853, 0.25, 0.363], ["Sb", "2e", 0.672, 0.25, 0.7972]], "relaxed_in": "r²SCAN", "starting_structure": "a calculated one from the Alexandria database"}, "values": {"filled_shells": {"Pd 4d": {"electrons_per_atom": 9.3, "centre_eV": -3.18, "lower_mark_eV": -5.1, "upper_mark_eV": -1.6}, "Ga 4s": {"electrons_per_atom": 1.2, "centre_eV": -6.39, "lower_mark_eV": -8.5, "upper_mark_eV": -1.2}, "Ga 4p": {"electrons_per_atom": 1.9, "centre_eV": -3.59, "lower_mark_eV": -7.2, "upper_mark_eV": -0.7}, "Sb 5s": {"electrons_per_atom": 1.6, "centre_eV": -9.91, "lower_mark_eV": -11.2, "upper_mark_eV": -2.9}, "Sb 5p": {"electrons_per_atom": 3.2, "centre_eV": -3.91, "lower_mark_eV": -6.0, "upper_mark_eV": -0.7}}, "states_at_the_fermi_level_per_eV_per_atom": 0.31, "mean_states_per_eV_per_atom_in_ranges_from_the_fermi_level": {"−1.5 to 0 eV": 0.52, "−0.3 to 0 eV": 0.34, "0 to 0.3 eV": 0.28, "0 to 1.5 eV": 0.32}, "shares_at_the_fermi_level_percent": {"Pd 4d": 37, "Sb 5p": 25, "Ga 4p": 17, "Ga 4s": 6, "Sb 5s": 4, "the rest": 11}, "states_at_the_fermi_level_per_eV_per_atom_of_its_element": {"Pd 4d": 0.19, "Ga 4s": 0.095, "Ga 4p": 0.27, "Sb 5s": 0.062, "Sb 5p": 0.39}}, "ground_state": {"method": "r²SCAN", "program": "our DFT code", "energy_above_hull_meV_per_atom": 91, "magnetic_order": "none"}, "notes_on_the_results": {"notes": ["Within 1.5 eV of the Fermi level the density of states, per eV and atom and averaged over about 0.1 eV, is highest (0.77) at the lower end of that range. Within 1.5 eV of the Fermi level it is lowest (0.26) at +0.30 eV."]}, "run_times": {"this_property": ["Our DFT code, r²SCAN single point with density of states (10 atoms, 300 k-points, 1,782-point k-mesh for the density of states): 2.1 min on 16 vCPUs (Intel Xeon)."]}}